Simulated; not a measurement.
{"formula": "InP", "space_group": "F-43m", "property": "relaxed structure and ground state", "method": {"name": "revPBE+D3", "program": "dft", "in_general": "The crystal is relaxed with density functional theory in a plane-wave PAW code, using revPBE+D3, with spin. That is revPBE, a GGA functional, with the D3(BJ) correction for dispersion forces. DFT starts from a learned potential's guess (PET-MAD or PET-OMat) where that lies near the starting structure, and from the starting structure too where the guess goes far. A few collinear magnetic orders are tried wherever a moment survives, and the relaxation keeps the starting symmetry unless such an order lowers it. All this is at 0 K, for perfectly ordered crystals, without zero-point energy, spin–orbit coupling or a Hubbard U."}, "structure": {"cell": {"a": 5.871}, "sites": [["In", "4a", 0, 0, 0], ["P", "4c", 0.25, 0.25, 0.25]], "relaxed_in": "revPBE+D3", "starting_structure": "a measured one from the Crystallography Open Database", "before_relaxation": {"space_group": "F-43m", "cell": {"a": 5.869}, "sites": [["In", "4a", 0, 0, 0], ["P", "4c", 0.25, 0.25, 0.25]]}}, "values": {"volume_Å3_per_atom": 25.3, "density_g_per_cm3": 4.78, "formation_energy_eV_per_atom": -0.147, "band_gap_eV": 0.79, "least_direct_gap_eV": 0.79, "magnetic_order": "none"}, "measured": ["Measured at an unlisted temperature: a = 5.869 Å (Wyckoff, Crystal Structures, volume 1, 1963; COD 9008852). The relaxed volume is 0.1% larger."], "notes_on_the_results": {"notes": ["Relaxed InP: space group F-43m, 2 atoms in the primitive cell, 25.30 Å³ per atom, 4.78 g/cm³", "Neighbours: In has 4 P at 2.54 Å [InP₄ tetrahedron]. P has 4 In at 2.54 Å.", "Formation energy: −0.147 eV per atom, from fcc In (space group Fm-3m, not its usual form) and black P (space group Cmce; measured enthalpies start from red P or else from white P, which lies higher).", "Magnetism: no moments survive from a start with parallel spins.", "Band gap (revPBE+D3): 0.79 eV, direct, at Γ."]}, "run_times": {"this_calculation": ["revPBE+D3 single point, 2 runs (2 atoms): 1 s (6×6×6 k-mesh, spin-polarised) and 1 s (9×9×9 k-mesh) on 4 vCPUs (Intel Xeon).", "revPBE+D3 relaxation (2 atoms, 7×7×7 k-mesh, 4 steps): 3 s on 4 vCPUs (Intel Xeon).", "revPBE+D3 single point with band energies, 2 runs (2 atoms, 432 k-points): 1 s (bands at 2 k-points) and 2 s (bands at 96 k-points) on 4 vCPUs (Intel Xeon).", "s-dftd3, D3 dispersion energies at several volumes (2 atoms): 1 s on 4 vCPUs (AMD EPYC).", "Together these used 36 vCPU-seconds."]}}